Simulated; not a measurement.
{"formula": "NaCaB5O6(OH)6·5H2O", "space_group": "P-1", "property": "relaxed structure and formation energy", "method": {"name": "r²SCAN+rVV10", "program": "dft", "known_error": "On layered crystals in our tests, it missed measured formation enthalpies by 0.08 eV per atom and volumes by 1.9% on average. Its competing phases and elements may have used any of our builds. Put on one zero, their energies agreed within 0.13 meV per atom in nine of ten, but about one magnetic run in fifty ended in another state."}, "notes": ["The hull is built from a list of measured and predicted phases of these elements, in the same method. Most of those were relaxed by a learned potential and then loosely by DFT, which in a few left the potential's cell as it was.", "The formation energy leaves out zero-point energy, which matters with so much hydrogen.", "A label such as H1 counts that element's sites, in the structure's order.", "The gap in r²SCAN+rVV10 is typically 20 to 30% too narrow, by our tests."], "values": {"formation_energy_eV_per_atom": -1.76, "energy_above_hull_meV_per_atom": 0, "cohesive_energy_eV_per_atom": 4.78, "band_gap_eV": 5.82, "gap_is_direct": false, "least_direct_gap_eV": 5.88, "density_g_per_cm3": 2.05, "volume_Å3_per_atom": 8.19, "magnetic_order": "none", "dimensions_of_bonding": 2, "is_polar": false, "nearest_neighbours_Å": {"H–O": 0.97, "B–O": 1.35, "Na–O": 2.33, "Ca–O": 2.39}, "neighbours": {"Na": "6 O at 2.33 to 2.42 Å [NaO₆ octahedron, angles 82 to 106°]", "Ca": "8 O at 2.39 to 2.55 Å [1 more O at 3.29 Å]", "H1, H3, H4, H5, H6, H8, H13, H14, H15 and H16": "1 O at 0.97 to 0.98 Å, facing 1 O at 1.77 to 1.97 Å (O–H···O 154 to 177°)", "H2, H7, H9, H10 and H12": "1 O at 0.99 to 1.02 Å, facing 1 O at 1.53 to 1.70 Å (O–H···O 162 to 175°)", "H11": "1 O at 0.97 Å, facing 1 O at 2.26 Å (O–H···O 128°)", "B1 and B5": "3 O at 1.35 to 1.38 Å", "B2, B3 and B4": "4 O at 1.45 to 1.50 Å", "O1": "1 H at 0.99 Å, 1 B at 1.38 Å and 2 Na at 2.38 and 2.42 Å", "O2, O5 and O10": "1 H at 0.97 to 1.02 Å and 1 B at 1.38 to 1.49 Å", "O3": "1 H at 0.98 Å, 1 B at 1.49 Å and 2 Ca at 2.49 and 2.53 Å", "O4, O7, O15 and O16": "2 B at 1.35 to 1.50 Å (120 to 123° apart)", "O6 and O14": "2 H at 0.97 to 0.99 Å (106 to 110° apart) and 1 Na at 2.33 to 2.39 Å", "O8": "2 B at 1.45 and 1.46 Å (122° apart) and 1 Ca at 2.40 Å", "O9 and O11": "2 H at 0.97 to 0.99 Å (105 to 106° apart) and 1 Ca at 2.40 to 2.42 Å", "O12": "1 H at 0.97 Å, 1 B at 1.46 Å and 1 Ca at 2.39 Å", "O13": "2 B at 1.45 and 1.46 Å (121° apart) and 2 Ca at 2.46 and 2.55 Å", "O17": "2 H at 0.98 Å (106° apart) and 2 Na at 2.36 and 2.42 Å (Na–O–Na 85°)"}, "shortest_distances_of_other_pairs_Å": {"Na–Na": 3.21, "Ca–Ca": 3.89}, "lowest_mixture_of_other_formulas": [{"formula": "CaB2O(OH)6·2H2O", "space_group": "P-1", "share_of_atoms": 0.55, "formation_energy_eV_per_atom": -1.692, "structure_is_from": "the Materials Project"}, {"formula": "NaB3O3(OH)4", "space_group": "C2/c", "share_of_atoms": 0.375, "formation_energy_eV_per_atom": -1.996, "structure_is_from": "the Materials Project"}, {"formula": "H2O", "space_group": "R-3", "share_of_atoms": 0.075, "formation_energy_eV_per_atom": -1.067, "structure_is_from": "the Materials Project"}], "energy_above_that_mixture_meV_per_atom": -1}, "measured": ["Measured at an unlisted temperature: a = 6.678 Å, b = 8.816 Å, c = 12.870 Å, α = 104.98°, β = 90.36° and γ = 109.05° (Ghose et al., American Mineralogist 63, 160, 1978; COD 9000600). The relaxed volume is 4.8% smaller. In the measured cell, the relaxed fractional coordinates put every atom but H within 0.11 Å of its measured place, and every H within 0.31 Å. A measured place of H is often rough, above all where it was found with X-rays, which hardly see H and put it too near the atom that it is bonded to.", "Measured: density 1.9 g/cm³ (ulexite).", "Measured: density 1.96 g/cm³ (ulexite).", "Measured: volume 8.61 Å³/atom (diffraction)."], "structure": {"cell": {"a": 6.563, "b": 8.67, "c": 12.661, "alpha": 105.46, "beta": 90.37, "gamma": 108.47}, "sites": [["Na", "2i", 0.2472, 0.4759, 0.0006], ["Ca", "2i", 0.3014, 0.1427, 0.527], ["H", "2i", 0.0295, 0.7867, 0.5538], ["H", "2i", 0.0931, 0.5844, 0.8427], ["H", "2i", 0.0644, 0.0836, 0.7097], ["H", "2i", 0.0957, 0.0999, 0.919], ["H", "2i", 0.1255, 0.1452, 0.1085], ["H", "2i", 0.1158, 0.4009, 0.3254], ["H", "2i", 0.1289, 0.8226, 0.8168], ["H", "2i", 0.184, 0.4352, 0.6322], ["H", "2i", 0.2953, 0.0751, 0.7311], ["H", "2i", 0.3352, 0.1877, 0.9724], ["H", "2i", 0.2902, 0.5774, 0.4823], ["H", "2i", 0.3239, 0.8035, 0.0904], ["H", "2i", 0.3289, 0.7988, 0.9634], ["H", "2i", 0.4308, 0.5359, 0.6444], ["H", "2i", 0.3935, 0.3608, 0.8022], ["H", "2i", 0.4922, 0.4449, 0.1797], ["B", "2i", 0.1022, 0.6481, 0.2269], ["B", "2i", 0.2206, 0.7628, 0.4279], ["B", "2i", 0.2119, 0.1893, 0.2755], ["B", "2i", 0.3338, 0.9479, 0.2992], ["B", "2i", 0.4256, 0.8239, 0.7701], ["O", "2i", 0.0036, 0.4844, 0.8642], ["O", "2i", 0.0619, 0.1108, 0.1722], ["O", "2i", 0.0738, 0.8408, 0.4949], ["O", "2i", 0.093, 0.6241, 0.3296], ["O", "2i", 0.1474, 0.317, 0.3539], ["O", "2i", 0.1866, 0.1897, 0.9813], ["O", "2i", 0.2103, 0.7982, 0.2083], ["O", "2i", 0.2104, 0.0634, 0.3317], ["O", "2i", 0.2186, 0.148, 0.7133], ["O", "2i", 0.2385, 0.7617, 0.8165], ["O", "2i", 0.32, 0.4322, 0.6024], ["O", "2i", 0.3378, 0.6988, 0.4943], ["O", "2i", 0.3822, 0.8961, 0.3938], ["O", "2i", 0.3939, 0.7734, 0.0229], ["O", "2i", 0.4324, 0.2643, 0.2419], ["O", "2i", 0.4633, 0.9704, 0.7426], ["O", "2i", 0.4847, 0.4645, 0.8557]], "relaxed_in": "r²SCAN+rVV10", "before_relaxation": {"source": "a measured one from the Crystallography Open Database", "space_group": "P-1", "cell": {"a": 6.678, "b": 8.816, "c": 12.87, "alpha": 104.98, "beta": 90.36, "gamma": 109.05}, "sites": [["Na", "2i", 0.2438, 0.4774, 0.0015], ["Ca", "2i", 0.3042, 0.1422, 0.5256], ["H", "2i", 0.025, 0.807, 0.545], ["H", "2i", 0.078, 0.555, 0.842], ["H", "2i", 0.088, 0.092, 0.718], ["H", "2i", 0.113, 0.12, 0.931], ["H", "2i", 0.122, 0.134, 0.127], ["H", "2i", 0.128, 0.379, 0.331], ["H", "2i", 0.147, 0.811, 0.813], ["H", "2i", 0.229, 0.439, 0.627], ["H", "2i", 0.285, 0.086, 0.73], ["H", "2i", 0.294, 0.192, 0.973], ["H", "2i", 0.302, 0.603, 0.478], ["H", "2i", 0.336, 0.798, 0.078], ["H", "2i", 0.338, 0.809, 0.979], ["H", "2i", 0.418, 0.513, 0.634], ["H", "2i", 0.421, 0.392, 0.816], ["H", "2i", 0.487, 0.445, 0.165], ["B", "2i", 0.1005, 0.6536, 0.23], ["B", "2i", 0.2166, 0.7656, 0.4263], ["B", "2i", 0.2179, 0.1891, 0.276], ["B", "2i", 0.3315, 0.9494, 0.2998], ["B", "2i", 0.4276, 0.8263, 0.7697], ["O", "2i", 0.0025, 0.4776, 0.8597], ["O", "2i", 0.0631, 0.1132, 0.1772], ["O", "2i", 0.0735, 0.842, 0.4932], ["O", "2i", 0.0888, 0.6299, 0.3308], ["O", "2i", 0.1639, 0.3183, 0.3531], ["O", "2i", 0.185, 0.1925, 0.9794], ["O", "2i", 0.2071, 0.8015, 0.211], ["O", "2i", 0.216, 0.065, 0.3323], ["O", "2i", 0.224, 0.1462, 0.7106], ["O", "2i", 0.2405, 0.7617, 0.813], ["O", "2i", 0.3302, 0.4293, 0.6021], ["O", "2i", 0.3317, 0.7008, 0.4915], ["O", "2i", 0.3792, 0.8976, 0.3934], ["O", "2i", 0.3893, 0.7748, 0.0235], ["O", "2i", 0.4333, 0.2591, 0.2398], ["O", "2i", 0.4664, 0.9711, 0.7424], ["O", "2i", 0.487, 0.4707, 0.8586]]}}, "notes_on_the_results": {"notes": ["DFT reaches this structure both by itself and after a learned potential has taken the relaxation's first steps. No distortion of lower symmetry was looked for, except any that an order of spins or orbitals brings, so the crystal may be unstable against one.", "Through its 6 O, Na shares edges with 2 Na, and corners with 2 B. Through its 8 O, Ca shares edges with 2 Ca and 3 B, and corners with 3 B. Through its 3 to 4 O, each B shares edges with 0 to 2 Ca, and corners with 0 to 2 Na, 0 to 1 Ca and 2 to 4 B (B–O–B 120 to 123°).", "The strongest bonds, judged by their lengths, form layers, and the shortest contact between those is H–O at 1.65 Å. Between atoms other than H it is O–O at 2.64 Å.", "The formation energy is relative to bcc Na, fcc Ca, H₂ molecules, α-rhombohedral B and O₂ molecules.", "Another structure of this formula, one from the Materials Project in space group P-1 too but with its atoms arranged differently, lies 168 meV per atom above the crystal.", "No moments survive from a start with parallel spins.", "The band gap is indirect, from the zone-boundary point k = (0, 0.5, −0.5) to Γ. The least direct gap lies at Γ. Here k is in the reciprocal axes of the conventional cell."]}, "run_times": {"relaxation_and_ground_state": ["The learned potential PET-MAD, first guess at the structure, which DFT may not use (80 atoms): 41 s on 4 vCPUs (AMD EPYC).", "r²SCAN+rVV10 single point, 2 runs (80 atoms, 18 k-points, spin-polarised): 14 to 34 s each on 16 vCPUs.", "r²SCAN+rVV10 relaxation, 4 runs (80 atoms): from 16 s (12 k-points, 5 steps) to 73 s (64 k-points, 2 steps) on 16 vCPUs, summing to 2.9 min.", "r²SCAN+rVV10 single point with band energies, 2 runs (80 atoms, 18 k-points): 46 s (bands at 37 k-points) and 59 s (bands at 93 k-points) on 16 vCPUs.", "Together these used 89 vCPU-minutes."]}}